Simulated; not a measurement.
{"formula": "WCoRu2", "space_group": "P4/mmm", "property": "Mössbauer parameters", "of": {"nucleus": "99Ru"}, "method": {"name": "r²SCAN", "program": "dft", "known_error": "In our tests its isomer shifts missed 11 measured ones by 0.06 mm/s on average, of a range of 1.9."}, "notes": ["The parameters are for atoms at rest. Velocities are for the γ ray of 89.4 keV. The coupling is eQVzz, for the excited level's tabulated quadrupole moment Q of +231 mb (Stone, IAEA, INDC(NDS)-0833, 2021).", "The hyperfine field rests on the calculated magnetic order, leaves out its orbital and dipolar parts, which can be as large, and isn't given as a value. In our tests on two oxides, with parallel spins, it was 0.9 and 2.9 times the measured one.", "The isomer shift is against Ru metal, from the density at the nucleus by a straight line that is fitted to the measured shifts of 11 sites. Four of those are complex ions, which we calculated in salts of our own choice. We haven't compared this nucleus's calculated couplings with measured ones.", "Spin–orbit coupling is left out, which can move the gradients at and beside W. In our tests it moved some heavy elements' by next to nothing, and Bi's in Bi₂Se₃ by over half.", "The gradients are those of the magnetic state, whose order, uneven filling of the orbitals or slight distortion can give a site a gradient or an asymmetry that the structure's symmetry forbids.", "A range runs over a site's atoms, which the magnetic state makes differ.", "The remaining notes are on the crystal's structure and ground state.", "r²SCAN puts the magnetic metals Cr, Fe and Co too low in energy beside many of their compounds, so one that has been made can seem unstable, most of all where that element is among its competing phases.", "r²SCAN can give a metal moments that are too large, or that the real one lacks, and can choose the wrong order."], "caution": "The crystal's structure or ground state is in some doubt; see the notes after the results.", "values": {"sites": {"Ru": {"isomer_shift_mm_per_s": 0.06, "quadrupole_coupling_mm_per_s": {"from": 0.16, "to": 0.19}, "Vzz_1e21_V_per_m2": {"from": 2.06, "to": 2.43}, "asymmetry": {"from": 0.15, "to": 0.53}, "Vzz_axis": "along c", "contact_hyperfine_field_T": null}}}, "structure": {"cell": {"a": 3.78, "c": 3.721}, "sites": [["W", "1a", 0, 0, 0], ["Co", "1c", 0.5, 0.5, 0], ["Ru", "2e", 0, 0.5, 0.5]], "relaxed_in": "r²SCAN", "starting_structure": "a calculated one from the Alexandria database"}, "ground_state": {"method": "r²SCAN", "program": "dft", "energy_above_hull_meV_per_atom": 86, "magnetic_order": "antiferromagnetic", "kind_of_order_is_decided_in_this_method": false}, "notes_on_the_results": {"notes": ["At Ru the calculation gives a contact hyperfine field of size 0.0 to 5.0 T.", "By Löwdin's projections, Ru's d orbitals hold 7.30 electrons, and dxy + dx²−y² − (dxz + dyz)/2 − dz² is −0.03, with z along the axis of Vzz. These counts move charge from anions to cations, so they compare only between sites with like neighbours, and to about 0.03 electron. A positive imbalance makes Vzz more positive, but uneven p orbitals, which aren't counted, often outweigh it.", "The remaining notes are on the crystal's structure and ground state.", "The magnetic order is undecided, since the lowest states are too close to rank with confidence.", "In its magnetic order, a distortion strains the crystal by up to 0.3%, which is averaged out in the structure that is given."]}, "run_times": {"this_property": ["r²SCAN single point with electric field gradients, 2 runs (8 atoms, spin-polarised): 38 s (1,764 k-points) and 54 s (3,808 k-points) on 16 vCPUs (AMD EPYC).", "r²SCAN single point (8 atoms, 2,000 k-points, spin-polarised): 63 s on 16 vCPUs (AMD EPYC).", "Together these used 41 vCPU-minutes."]}}